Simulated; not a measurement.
{"formula": "HoWO4Cl", "space_group": "C2/m", "property": "phonon spectrum", "method": {"name": "harmonic phonons by finite displacements in r²SCAN", "program": "Our DFT code for the forces and phonopy 4.13 for the interpolation, with our own scripts for the force constants and sums", "known_error": "In our tests of r²SCAN on insulators without moments, the highest optical frequency at Γ, without any longitudinal shift, was typically 1.3% from the measured one (91 crystals) and the entropy at 298 K 1.2% (62), with nine in ten within about 6 and 4%, but one soft polar mode was 30% too low."}, "notes": ["The force constants are from frozen waves at 6 distinct wavevectors, on a superlattice that is at least 12 Å across.", "The LO–TO splitting is from Born charges and ε∞ found by perturbation theory in our DFT code with r²SCAN.", "The optical frequencies at Γ are without the shift of the longitudinal modes.", "The sums over the modes are given whether or not the crystal survives to each temperature, and leave out anharmonicity and thermal expansion.", "The sums also lack the part of the 4f electrons that are held in the core.", "An instability between the calculated wavevectors could be missed, as could a weak one to a uniform strain.", "The Debye temperature is that of a Debye spectrum with the same mean frequency, and can lie far from the usual one, which rests on the sound waves.", "Wavevectors q are in the reciprocal axes of the conventional cell.", "Our tests of these vibrations against measurement had no crystal with a partly filled 4f shell in the core.", "The values leave out spin–orbit coupling.", "The remaining notes are on the crystal's structure and ground state.", "Ho is calculated as trivalent, with its 4f electrons held in the core, so their moment and levels are left out. Its PAW file is pslibrary's, regenerated with an added f projector that was set by agreement with VASP.", "The gap in r²SCAN is usually too narrow, but the 4f levels that are left out, above all Pr's and Tb's, can really lie inside a wide gap, and make the real one narrower still.", "The ground state's values with spin–orbit coupling are our DFT code's without it, plus the changes that VASP finds in r²SCAN, since our DFT code can't add it with our PAW files that hold 4f electrons in the core."], "caution": "Some of these results are doubtful; see the notes after them.", "values": {"has_imaginary_modes": false, "highest_frequency_cm-1": 1014, "optical_frequencies_at_gamma_cm-1": [51, 68, 80, 85, 102, 108, 112, 123, 133, 148, 148, 151, 158, 176, 190, 208, 213, 215, 228, 231, 236, 262, 277, 301, 308, 336, 339, 340, 369, 388, 390, 788, 831, 835, 843, 868, 913, 995, 1004], "highest_longitudinal_frequency_at_gamma_cm-1": 1009, "frequencies_at_zone_boundary_cm-1": {"q = (1, 0, 0)": [30, 44, 54, 57, 79, 81, 96, 99, 113, 125, 126, 137, 138, 144, 152, 157, 177, 202, 219, 220, 220, 238, 241, 245, 266, 272, 295, 306, 320, 328, 349, 370, 387, 410, 789, 835, 859, 863, 891, 937, 998, 998], "q = (0, 0, 1/2)": [35, 47, 51, 60, 75, 84, 88, 92, 104, 115, 138, 139, 144, 152, 156, 157, 179, 187, 191, 209, 217, 231, 231, 240, 280, 292, 310, 316, 318, 348, 351, 358, 391, 402, 789, 834, 834, 845, 865, 974, 1007, 1010], "q = (1, 0, 1/2)": [39, 42, 64, 79, 82, 95, 97, 102, 105, 117, 134, 139, 151, 156, 158, 171, 187, 196, 197, 207, 213, 225, 229, 238, 282, 290, 291, 310, 326, 331, 358, 369, 386, 398, 789, 825, 834, 856, 915, 936, 998, 1006], "q = (1/2, 1/2, 0)": [44, 46, 67, 72, 86, 95, 98, 112, 115, 116, 126, 129, 142, 151, 159, 160, 180, 185, 198, 206, 221, 237, 237, 247, 279, 290, 291, 306, 321, 333, 346, 369, 387, 397, 816, 840, 854, 862, 870, 952, 996, 999], "q = (1/2, 1/2, 1/2)": [57, 69, 77, 77, 85, 90, 94, 97, 124, 124, 130, 141, 147, 150, 159, 170, 184, 189, 194, 196, 207, 222, 236, 241, 286, 295, 298, 306, 328, 345, 350, 363, 386, 391, 810, 812, 844, 856, 913, 931, 997, 1010]}, "dispersion_cm-1": {"(ζ, 0, 0)": {"ζ = 0": [0, 0, 0, 51, 68, 80, 85, 102, 108, 112, 123, 133, 147, 151, 158, 169, 182, 190, 208, 215, 228, 230, 236, 249, 262, 285, 301, 308, 339, 340, 344, 369, 388, 390, 788, 835, 843, 864, 868, 968, 999, 1004], "ζ = 1/2*": [16, 39, 56, 66, 72, 78, 92, 99, 104, 119, 136, 137, 140, 142, 142, 167, 187, 191, 204, 208, 228, 232, 238, 258, 265, 278, 296, 312, 325, 339, 347, 369, 386, 401, 789, 835, 850, 865, 876, 957, 995, 1004], "ζ = 1": [30, 44, 54, 57, 79, 81, 96, 99, 113, 125, 126, 137, 138, 144, 152, 157, 177, 202, 219, 220, 220, 238, 241, 245, 266, 272, 295, 306, 320, 328, 349, 370, 387, 410, 789, 835, 859, 863, 891, 937, 998, 998]}, "(0, ζ, 0)": {"ζ = 0": [0, 0, 0, 51, 73, 80, 85, 102, 108, 112, 123, 137, 148, 151, 158, 174, 176, 190, 208, 213, 215, 231, 235, 236, 275, 277, 301, 308, 336, 340, 340, 369, 388, 390, 831, 835, 843, 868, 896, 913, 995, 1004], "ζ = 1/2*": [33, 39, 62, 76, 85, 94, 99, 105, 109, 115, 131, 134, 147, 151, 155, 168, 170, 196, 197, 207, 229, 234, 235, 245, 273, 286, 293, 307, 326, 335, 337, 369, 388, 397, 814, 839, 852, 863, 899, 928, 994, 1000], "ζ = 1": [30, 44, 54, 57, 79, 81, 96, 99, 113, 125, 126, 137, 138, 144, 152, 157, 177, 202, 219, 220, 220, 238, 241, 245, 266, 272, 295, 306, 320, 328, 349, 370, 387, 410, 789, 835, 859, 863, 891, 937, 998, 998]}, "(0, 0, ζ)": {"ζ = 0": [0, 0, 0, 51, 68, 80, 85, 102, 108, 112, 130, 133, 147, 148, 151, 158, 190, 193, 208, 215, 226, 228, 236, 238, 262, 298, 301, 308, 337, 339, 340, 369, 390, 402, 788, 835, 835, 843, 868, 980, 1004, 1009], "ζ = 1/4*": [21, 31, 50, 57, 65, 78, 88, 95, 105, 110, 136, 139, 150, 150, 151, 153, 190, 192, 204, 210, 212, 229, 230, 245, 268, 300, 301, 323, 323, 336, 348, 365, 390, 403, 789, 834, 835, 844, 867, 977, 1005, 1010], "ζ = 1/2": [35, 47, 51, 60, 75, 84, 88, 92, 104, 115, 138, 139, 144, 152, 156, 157, 179, 187, 191, 209, 217, 231, 231, 240, 280, 292, 310, 316, 318, 348, 351, 358, 391, 402, 789, 834, 834, 845, 865, 974, 1007, 1010]}}, "density_of_states": {"bin_width_cm-1": 100, "percent_of_modes": [17, 27, 20, 17, 0, 0, 0, 1, 10, 5, 3]}, "mean_frequency_cm-1": 331, "mean_frequency_by_element_cm-1": {"Ho": 128, "W": 207, "O": 454, "Cl": 167}, "debye_temperature_of_the_mean_frequency_K": 635, "widest_gap_cm-1": 378, "branch_groups": [{"branches": 32, "range_cm-1": [0, 372], "kinetic_energy_percent": {"O": 46, "Cl": 19, "Ho": 19, "W": 16}}, {"branches": 2, "range_cm-1": [385, 410], "kinetic_energy_percent": {"O": 90}}, {"branches": 8, "range_cm-1": [788, 1014], "kinetic_energy_percent": {"O": 92}}], "zero_point_energy_meV_per_atom": 61.6, "vibrational_free_energy_meV_per_atom": {"50 K": 61, "100 K": 58, "200 K": 44, "298 K": 21, "600 K": -85, "1000 K": -281}, "vibrational_entropy_J_per_K_mol_atoms": {"50 K": 2.9, "100 K": 8.5, "200 K": 18.4, "298 K": 25.7, "600 K": 40.8, "1000 K": 52.8}, "isochoric_heat_capacity_J_per_K_mol_atoms": {"50 K": 5.3, "100 K": 11.2, "200 K": 17.0, "298 K": 19.6, "600 K": 23.0, "1000 K": 24.2}, "isochoric_specific_heat_at_298_K_J_per_g_K": 0.307, "mean_on_site_force_constant_N_per_m": {"Ho": 193, "W": 1066, "O": 285, "Cl": 70}, "rms_displacement_along_one_axis_at_298_K_Å": null, "rms_displacement_along_one_axis_at_0_K_Å": {"Ho": 0.032, "W": 0.03, "O": 0.064, "Cl": 0.061}, "rms_displacement_by_axis_at_298_K_Å": null}, "structure": {"cell": {"a": 10.225, "b": 7.21, "c": 6.825, "beta": 107.63}, "sites": [["Ho", "4i", 0.2231, 0, 0.1132], ["W", "4i", 0.3631, 0, 0.7329], ["O", "4i", 0.297, 0, 0.4638], ["O", "4i", 0.4556, 0, 0.1937], ["O", "8j", 0.201, 0.3087, 0.1556], ["Cl", "4i", 0.0095, 0, 0.7648]], "relaxed_in": "r²SCAN", "starting_structure": "a calculated one from the Materials Project"}, "ground_state": {"method": "r²SCAN", "program": "our DFT code", "energy_above_hull_meV_per_atom": 0, "magnetic_order_without_4f_moments": "none"}, "notes_on_the_results": {"notes": ["The zone's boundary is listed only where a wave doubles the cell. The softest mode there has 50% of its kinetic energy on W, 32% on Ho and 17% on O, and moves the atoms mostly along b. O moves furthest.", "In the interpolation, a few waves near zero frequency give 18% of the atoms' mass-weighted mean square displacement when warm. So the displacements at 298 K are unsettled and may be far off, and those at 0 K and the sums at 50 to 200 K are less sure than the rest.", "The dispersion's lines are in the reciprocal axes of the conventional cell, and run from Γ up to the wave that doubles the primitive cell. A point with * is interpolated, which is least sure for the lowest branches, and can make a real mode imaginary. At ζ = 0 the longitudinal modes have their shift for that direction. Here the interpolation may well make the lowest modes too soft."]}, "run_times": {"this_property": ["Our DFT code, r²SCAN single point, 27 runs (14 atoms, 4×4×4 k-mesh): 18 to 35 s each on 4 vCPUs, summing to 11 min.", "Our DFT code, r²SCAN single point, 81 runs (28 atoms, 32 k-points): 13 to 21 s each on 16 vCPUs (AMD EPYC), summing to 23 min.", "Our DFT code, r²SCAN DFPT permittivity and Born charges with their ground state (14 atoms, 48 k-points): 73 s on 16 vCPUs (AMD EPYC).", "phonopy, phonon spectrum and thermal properties from given force constants (14 atoms): 4 s on 4 vCPUs (AMD EPYC).", "phonopy, phonon density of states from given force constants (14 atoms): 3 s on 4 vCPUs (AMD EPYC).", "phonopy, phonon dispersion from given force constants (14 atoms): 2 s on 4 vCPUs (AMD EPYC).", "Together these used 7.1 vCPU-hours."]}}